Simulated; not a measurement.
{"case": "Cu as an interstitial at the interface of In₀.₅Ga₀.₅As on InP(001)", "method": "The results below are calculated by density functional theory, and not measured. Each follows the name of its functional. The learned potential PET-MAD relaxed 89 starting structures. From its lowest, the roomiest holes and displacements of the best, r²SCAN in our DFT code (PAW, 500 eV, Gaussian smearing of 0.1 eV) relaxed 37 to 0.02 eV/Å on a shifted 3×3 k-mesh, and gave the listed sites' values on 7×7. The cell keeps the clean superlattice's size. HSE06, also in our DFT code, ran on the whole cell at r²SCAN's structures. Its value is its difference from r²SCAN on 2×2, added to r²SCAN's. Taking that on 2×2 with another shift instead moves the energies and shifts that are given by up to 0.01 eV. Band edges are the bulk crystal's in the same functional, placed in the cell by the potential at its atoms. For the lower density, only each region's lowest site, and any undistorted rival of a distorted one, were relaxed again by r²SCAN in a wider cell, with spin where they had it and values on 4×4. The meshes leave a change of under about 0.03 eV between the densities unresolved. A site has spin only where a moment is given. Nothing has spin–orbit coupling.", "check_against_measurements": "Eight partition energies, of B, P and As between Si or Ge and SiGe and of Be and Zn at junctions on GaAs and InP, were compared with values worked out from measured concentrations, after scaling to the measured alloy where that differed. r²SCAN had the preferred side right in all eight and missed them by 0.05 eV (root mean square), and HSE06 by 0.07 eV, against 0.12 eV for guessing no preference. Arsenic was tested only against Ge, and the values on Si are means over two ordered alloys, of which that with 25% Ge gave P no preference. No measurement tested the segregation energies to the interface itself, the shifts, the offsets, any interstitial, any other dopant or host, or any other sort of junction.", "numerical_checks": "In 13 cases at such junctions, r²SCAN single points in VASP came within 0.02 eV of our DFT code's for one segregation energy each and any shift, and a finer k-mesh moved those by up to 0.02 eV. A longer search found no lower site for that energy. In eight more, with Li, Na, Cu, Br, Tl, Pb, Sc and Cd, r²SCAN in VASP came within 0.03 eV.", "limits": "This is one ordered interface at 0 K, with one dopant atom in each cell. It has no steps, dislocations, vacancies, clusters or second phases, which can dominate a real sample, and nothing tests whether so much of the dopant would dissolve.", "interface": "Calculated figures here are r²SCAN's, unless another method is named. The cell is a coherent (001) superlattice of 28 Å of InP and 31 Å of In₀.₅Ga₀.₅As, in the zinc-blende structure, at r²SCAN's lattice constant of InP (a = 5.907 Å). The In₀.₅Ga₀.₅As is stretched by 0.3% in the plane. The In₀.₅Ga₀.₅As is an ordered stand-in for the random alloy, in which every As has two In and two Ga neighbours. Its cations have the CuAu order, along an axis in the interface's plane. At both interfaces the InP ends in In, which bonds to As. The atoms and the period were relaxed in r²SCAN from the ideal lattice's sites. No intermixed or stepped interface was tried, and there are no dislocations.", "definitions": "The segregation energy is that of the cell with Cu on the lowest site found at the interface, less that with it on the lowest found in one side's interior, both as an interstitial. It is negative where the dopant prefers the interface, which reaches from about 3.0 Å under the boundary to 3.0 Å over it. The boundary is the height at which InP, below, meets In₀.₅Ga₀.₅As. The energies in sites count from that lowest site at the interface. Every cell is neutral and has one dopant, so in an interior too the dopants form a sheet. Its carriers can pass to the other side, 1 to 2 nm away, so that reference isn't a bulk crystal's at a set Fermi level. The shift is the rise that the dopant gives to the bands of In₀.₅Ga₀.₅As against those of InP, from the electrostatic potential at each side's deep atoms, followed along its slope to the boundary. Only one of the cell's two interfaces is doped. An offset is the edge of In₀.₅Ga₀.₅As less that of InP. It wasn't tried in place of In, P, As or Ga, where it may lie lower.", "dopant_density_in_1e14_per_cm2": 1.43, "segregation_energy_eV": {"from the interior of InP": {"r2SCAN": -0.03, "HSE06": -0.02}, "from the interior of In₀.₅Ga₀.₅As": {"r2SCAN": 0.01, "HSE06": 0.11}}, "band_offset_shift_eV": {"r2SCAN": null, "HSE06": null}, "lowest_site_at_the_interface": {"relaxed_in": "r2SCAN", "place": "the interface", "sort": "as an interstitial", "height_over_the_boundary_A": -3.8, "neighbours": "4 P at 2.49 to 2.51 Å and 6 In at 3.00 to 3.08 Å"}, "partition_energy_eV": {"inside In₀.₅Ga₀.₅As less inside InP": {"r2SCAN": -0.04, "HSE06": -0.14}}, "band_offsets_eV": {"r2SCAN": {"clean": {"valence": 0.36, "conduction": -0.4}}, "HSE06": {"clean": {"valence": 0.4, "conduction": -0.36}}}, "at_a_lower_density_in_r2SCAN": {"dopant_density_in_1e14_per_cm2": 0.72, "segregation_energy_eV": {"from the interior of InP": -0.03, "from the interior of In₀.₅Ga₀.₅As": -0.02}, "band_offset_shift_eV": null, "neighbours_at_the_interface": "4 P at 2.49 to 2.52 Å and 6 In at 3.02 to 3.07 Å"}, "sites": [{"relaxed_in": "r2SCAN", "place": "the interior of InP", "sort": "as an interstitial", "height_over_the_boundary_A": -15.6, "neighbours": "4 P at 2.51 Å and 6 In at 3.00 to 3.02 Å", "counts_as_the_interface": false, "energy_eV": {"r2SCAN": 0.03}}, {"relaxed_in": "r2SCAN", "place": "the interior of InP", "sort": "as an interstitial", "height_over_the_boundary_A": -12.6, "neighbours": "4 P at 2.51 to 2.52 Å and 6 In at 3.00 to 3.02 Å", "counts_as_the_interface": false, "energy_eV": {"r2SCAN": 0.03, "HSE06": 0.02}}, {"relaxed_in": "r2SCAN", "place": "the interface", "sort": "as an interstitial", "height_over_the_boundary_A": -3.8, "neighbours": "4 P at 2.49 to 2.51 Å and 6 In at 3.00 to 3.08 Å", "counts_as_the_interface": true, "energy_eV": {"r2SCAN": 0.0, "HSE06": 0.0}, "band_offset_shift_eV": {"r2SCAN": null, "HSE06": null}}, {"relaxed_in": "r2SCAN", "place": "the interface", "sort": "as an interstitial", "height_over_the_boundary_A": -1.0, "neighbours": "2 P at 2.42 Å, 2 As at 2.65 Å and 5 In at 2.81 to 3.02 Å", "counts_as_the_interface": true, "energy_eV": {"r2SCAN": 0.03}, "band_offset_shift_eV": {"r2SCAN": null}}, {"relaxed_in": "r2SCAN", "place": "the interface", "sort": "as an interstitial", "height_over_the_boundary_A": -0.9, "neighbours": "2 P at 2.45 Å, 2 As at 2.78 to 2.79 Å and 6 In at 2.95 to 3.12 Å", "counts_as_the_interface": true, "energy_eV": {"r2SCAN": 0.01, "HSE06": -0.05}, "band_offset_shift_eV": {"r2SCAN": null, "HSE06": null}}, {"relaxed_in": "r2SCAN", "place": "the interface", "sort": "as an interstitial", "height_over_the_boundary_A": 2.3, "neighbours": "4 As at 2.60 Å, 4 In at 2.85 to 3.22 Å and 2 Ga at 2.96 to 2.97 Å", "counts_as_the_interface": true, "energy_eV": {"r2SCAN": 0.04}, "band_offset_shift_eV": {"r2SCAN": null}}, {"relaxed_in": "r2SCAN", "place": "the interior of In₀.₅Ga₀.₅As", "sort": "as an interstitial", "height_over_the_boundary_A": 14.0, "neighbours": "4 As at 2.63 to 2.64 Å, 2 Ga at 2.95 to 2.97 Å and 4 In at 2.97 to 2.99 Å", "counts_as_the_interface": false, "energy_eV": {"r2SCAN": -0.01, "HSE06": -0.11}}], "change_in_an_electrons_potential_energy": {"about": "In r²SCAN, with the dopant on that lowest site: the median over the other atoms in slices of 4 Å, against the deep atoms of InP.", "height_over_the_boundary_A": [-26, -22, -19, -14, -10, -6, -2, 2, 6, 10, 14, 18, 22, 26, 29], "eV": [0.16, 0.12, 0.07, -0.01, -0.11, -0.24, -0.23, -0.04, 0.05, 0.12, 0.17, 0.2, 0.21, 0.2, 0.19]}, "why_null": ["For r²SCAN's shift, HSE06's shift, the lower density's shift and a shift in sites: the doped cell has a partly filled band or bent bands, so that the shift depends on where it's read."], "structures": {"about": "Cartesian positions in Å, both relaxed in r²SCAN. The doped one has the lowest site at the interface, and began from PET-MAD's relaxed structure. Atoms count from 1.", "cell": [[8.3534, 0.0, 0.0], [0.0, 8.3534, 0.0], [0.0, 0.0, 59.037]], "boundary_z": 28.12, "clean": ["In 0.000 0.000 0.768", "In 4.177 4.177 0.768", "In 4.176 0.000 0.716", "In 0.000 4.177 0.716", "P 2.101 0.021 2.221", "P 6.277 4.197 2.221", "P 6.252 -0.022 2.221", "P 2.076 4.154 2.221", "In 2.088 2.088 3.721", "In 6.265 6.264 3.720", "In 2.088 6.264 3.679", "In 6.265 2.088 3.679", "P 4.186 2.090 5.176", "P 0.010 6.267 5.176", "P 4.166 6.262 5.176", "P -0.011 2.085 5.176", "In 0.000 -0.001 6.656", "In 4.176 4.176 6.656", "In 4.176 -0.001 6.651", "In 0.000 4.176 6.650", "P 2.089 0.001 8.130", "P 6.266 4.178 8.130", "P 6.264 -0.003 8.130", "P 2.087 4.174 8.130", "In 2.088 2.087 9.609", "In 6.265 6.264 9.609", "In 2.088 6.264 9.604", "In 6.264 2.088 9.604", "P 4.177 2.088 11.083", "P 0.001 6.264 11.083", "P 4.175 6.264 11.083", "P -0.002 2.087 11.083", "In -0.001 -0.001 12.560", "In 4.176 4.176 12.560", "In 4.176 -0.001 12.560", "In 0.000 4.176 12.560", "P 2.088 -0.001 14.037", "P 6.264 4.176 14.037", "P 6.265 -0.001 14.037", "P 2.088 4.176 14.037", "In 2.088 2.088 15.514", "In 6.264 6.264 15.514", "In 2.088 6.264 15.514", "In 6.264 2.088 15.514", "P 4.176 2.087 16.990", "P -0.001 6.263 16.990", "P 4.176 6.265 16.990", "P 0.000 2.089 16.990", "In -0.001 -0.001 18.465", "In 4.176 4.176 18.465", "In 4.176 -0.001 18.469", "In -0.001 4.176 18.469", "P 2.085 -0.002 19.944", "P 6.262 4.175 19.944", "P 6.267 0.001 19.944", "P 2.090 4.178 19.944", "In 2.087 2.088 21.418", "In 6.264 6.265 21.418", "In 2.088 6.265 21.423", "In 6.264 2.088 21.423", "P 4.173 2.078 22.897", "P -0.004 6.255 22.897", "P 4.178 6.275 22.898", "P 0.002 2.098 22.898", "In -0.001 0.000 24.353", "In 4.175 4.177 24.353", "In 4.176 0.000 24.395", "In -0.001 4.177 24.395", "P 2.066 -0.012 25.853", "P 6.242 4.165 25.853", "P 6.285 0.013 25.853", "P 2.109 4.189 25.853", "In 2.088 2.089 27.306", "In 6.264 6.266 27.306", "In 2.088 6.266 27.358", "In 6.265 2.089 27.358", "As 4.150 1.977 28.914", "As -0.026 6.154 28.914", "As 4.202 6.379 28.914", "As 0.026 2.202 28.914", "In -0.002 0.001 30.340", "In 4.175 4.178 30.341", "Ga 4.175 0.001 30.397", "Ga -0.001 4.178 30.397", "As 2.157 -0.106 31.833", "As 6.334 4.071 31.833", "As 6.193 0.108 31.834", "As 2.017 4.284 31.834", "In 2.087 2.089 33.274", "In 6.263 6.266 33.274", "Ga 2.087 6.266 33.320", "Ga 6.264 2.090 33.320", "As 4.248 2.003 34.763", "As 0.071 6.180 34.763", "As 4.103 6.353 34.763", "As -0.073 2.176 34.763", "In -0.001 0.001 36.225", "In 4.175 4.178 36.225", "Ga 4.176 0.001 36.231", "Ga -0.001 4.178 36.231", "As 2.169 -0.085 37.693", "As 6.346 4.092 37.693", "As 6.182 0.087 37.693", "As 2.005 4.264 37.694", "In 2.087 2.089 39.156", "In 6.264 6.266 39.156", "Ga 2.087 6.266 39.161", "Ga 6.264 2.089 39.162", "As 4.258 2.006 40.624", "As 0.081 6.183 40.624", "As 4.094 6.350 40.624", "As -0.083 2.173 40.624", "In -0.001 0.001 42.090", "In 4.176 4.178 42.090", "Ga 4.175 0.001 42.090", "Ga -0.001 4.178 42.090", "As 2.171 -0.082 43.555", "As 6.347 4.094 43.555", "As 6.181 0.084 43.555", "As 2.004 4.261 43.555", "In 2.088 2.089 45.021", "In 6.264 6.266 45.021", "Ga 2.088 6.266 45.021", "Ga 6.265 2.089 45.021", "As 4.260 2.006 46.486", "As 0.083 6.183 46.486", "As 4.093 6.348 46.487", "As -0.084 2.171 46.487", "In -0.001 0.000 47.954", "In 4.176 4.177 47.954", "Ga 4.176 0.000 47.950", "Ga -0.001 4.177 47.950", "As 2.174 -0.081 49.417", "As 6.350 4.095 49.417", "As 6.178 0.083 49.417", "As 2.002 4.259 49.417", "In 2.088 2.089 50.886", "In 6.265 6.266 50.885", "Ga 2.088 6.265 50.879", "Ga 6.265 2.089 50.880", "As 4.263 2.015 52.348", "As 0.086 6.192 52.348", "As 4.090 6.338 52.348", "As -0.087 2.161 52.348", "In 0.000 0.000 53.837", "In 4.177 4.176 53.837", "Ga 4.176 0.000 53.791", "Ga 0.000 4.176 53.791", "As 2.195 -0.071 55.278", "As 6.372 4.106 55.278", "As 6.158 0.070 55.277", "As 1.981 4.247 55.277", "In 2.088 2.088 56.770", "In 6.265 6.265 56.770", "Ga 2.088 6.264 56.714", "Ga 6.265 2.088 56.714", "As 4.289 2.114 58.197", "As 0.112 6.291 58.197", "As 4.064 6.239 58.197", "As -0.112 2.062 58.197"], "doped": ["In -0.005 -0.038 0.871", "In 4.172 4.139 0.871", "In 4.172 -0.038 0.817", "In -0.005 4.139 0.817", "P 2.096 -0.016 2.321", "P 6.273 4.161 2.321", "P 6.248 -0.059 2.321", "P 2.071 4.118 2.321", "In 2.084 2.051 3.817", "In 6.261 6.227 3.818", "In 2.084 6.227 3.774", "In 6.261 2.051 3.774", "P 4.182 2.053 5.270", "P 0.006 6.230 5.271", "P 4.162 6.225 5.271", "P -0.015 2.048 5.270", "In -0.004 -0.037 6.746", "In 4.172 4.139 6.746", "In 4.172 -0.037 6.740", "In -0.004 4.139 6.740", "P 2.086 -0.035 8.218", "P 6.262 4.140 8.217", "P 6.260 -0.039 8.217", "P 2.083 4.136 8.218", "In 2.085 2.051 9.694", "In 6.262 6.227 9.689", "In 2.085 6.227 9.688", "In 6.262 2.051 9.688", "P 4.175 2.051 11.166", "P -0.004 6.227 11.163", "P 4.173 6.227 11.163", "P -0.005 2.050 11.166", "In -0.004 -0.039 12.637", "In 4.175 4.141 12.637", "In 4.175 -0.039 12.637", "In -0.004 4.140 12.637", "P 2.085 -0.041 14.109", "P 6.262 4.140 14.115", "P 6.262 -0.039 14.115", "P 2.086 4.142 14.109", "In 2.086 2.051 15.574", "In 6.263 6.227 15.589", "In 2.086 6.227 15.585", "In 6.262 2.050 15.587", "P 4.169 2.050 17.056", "P 0.000 6.226 17.065", "P 4.173 6.229 17.065", "P 0.003 2.052 17.056", "In -0.004 -0.033 18.529", "In 4.178 4.135 18.529", "In 4.178 -0.033 18.533", "In -0.005 4.135 18.533", "P 2.084 -0.028 20.014", "P 6.261 4.137 20.006", "P 6.266 -0.033 20.005", "P 2.089 4.129 20.013", "In 2.086 2.051 21.498", "In 6.261 6.229 21.500", "In 2.085 6.227 21.460", "In 6.264 2.052 21.469", "P 4.181 2.039 22.965", "P 0.026 6.217 23.025", "P 4.145 6.239 23.025", "P -0.007 2.062 22.966", "In -0.044 0.001 24.457", "In 4.219 4.102 24.454", "In 4.220 0.001 24.501", "In -0.046 4.102 24.501", "P 2.069 -0.100 25.921", "P 6.240 4.115 25.998", "P 6.288 -0.014 25.998", "P 2.107 4.210 25.917", "In 2.088 2.057 27.403", "In 6.265 6.227 27.436", "In 2.088 6.230 27.542", "In 6.263 2.051 27.535", "As 4.137 1.930 29.058", "As -0.043 6.117 29.060", "As 4.218 6.337 29.060", "As 0.038 2.171 29.056", "In -0.003 -0.028 30.485", "In 4.175 4.129 30.486", "Ga 4.181 -0.036 30.551", "Ga -0.010 4.135 30.550", "As 2.156 -0.149 31.973", "As 6.328 4.035 31.982", "As 6.197 0.066 31.982", "As 2.015 4.248 31.973", "In 2.085 2.050 33.413", "In 6.263 6.227 33.427", "Ga 2.085 6.226 33.465", "Ga 6.262 2.050 33.466", "As 4.244 1.963 34.902", "As 0.072 6.138 34.907", "As 4.099 6.314 34.906", "As -0.074 2.136 34.902", "In -0.002 -0.038 36.365", "In 4.172 4.138 36.365", "Ga 4.170 -0.037 36.373", "Ga -0.001 4.136 36.374", "As 2.165 -0.124 37.834", "As 6.343 4.051 37.830", "As 6.179 0.048 37.829", "As 2.004 4.223 37.834", "In 2.084 2.050 39.295", "In 6.261 6.226 39.290", "Ga 2.084 6.226 39.299", "Ga 6.261 2.049 39.297", "As 4.255 1.966 40.759", "As 0.077 6.142 40.758", "As 4.091 6.310 40.758", "As -0.087 2.133 40.759", "In -0.005 -0.039 42.221", "In 4.173 4.138 42.221", "Ga 4.173 -0.039 42.222", "Ga -0.005 4.138 42.222", "As 2.167 -0.122 43.684", "As 6.344 4.055 43.686", "As 6.177 0.044 43.686", "As 2.001 4.222 43.684", "In 2.084 2.050 45.147", "In 6.260 6.226 45.149", "Ga 2.084 6.226 45.148", "Ga 6.260 2.049 45.148", "As 4.255 1.968 46.611", "As 0.079 6.144 46.612", "As 4.088 6.308 46.611", "As -0.088 2.132 46.611", "In -0.005 -0.039 48.077", "In 4.172 4.138 48.077", "Ga 4.172 -0.039 48.072", "Ga -0.005 4.138 48.072", "As 2.169 -0.120 49.538", "As 6.346 4.056 49.538", "As 6.174 0.043 49.537", "As 1.998 4.220 49.538", "In 2.083 2.050 51.003", "In 6.260 6.227 51.003", "Ga 2.083 6.227 50.997", "Ga 6.260 2.050 50.997", "As 4.258 1.978 52.464", "As 0.081 6.155 52.464", "As 4.086 6.299 52.464", "As -0.091 2.123 52.464", "In -0.005 -0.038 53.950", "In 4.172 4.139 53.950", "Ga 4.172 -0.038 53.903", "Ga -0.005 4.139 53.903", "As 2.191 -0.108 55.388", "As 6.367 4.069 55.388", "As 6.153 0.032 55.388", "As 1.976 4.209 55.388", "In 2.084 2.051 56.879", "In 6.260 6.227 56.878", "Ga 2.084 6.227 56.821", "Ga 6.260 2.050 56.821", "As 4.285 2.077 58.303", "As 0.108 6.254 58.303", "As 4.059 6.201 58.303", "As -0.117 2.024 58.303", "Cu 2.085 6.237 24.464"]}, "run_times": ["r²SCAN relaxation in our DFT code, 32 runs (160 to 161 atoms): 236 to 1,167 s each on 16 vCPUs (AMD EPYC, Intel Xeon).", "search of the dopant's sites with the learned potential PET-MAD (160 atoms): 288 s on 16 vCPUs (AMD EPYC).", "r²SCAN relaxation in our DFT code, 10 runs (161 to 321 atoms): 201 to 1,417 s each on 32 vCPUs (AMD EPYC).", "r²SCAN single point in our DFT code, 13 runs (160 to 161 atoms): 306 to 666 s each on 32 vCPUs (AMD EPYC).", "HSE06 single point in our DFT code, 10 runs (160 to 161 atoms): 180 to 303 s each on 32 vCPUs (AMD EPYC).", "r²SCAN single point in our DFT code, 10 runs (160 to 161 atoms): 90 to 138 s each on 16 vCPUs (AMD EPYC).", "r²SCAN single point in our DFT code, 4 runs (320 to 321 atoms): 320 to 925 s each on 60 vCPUs (AMD EPYC, Intel Xeon).", "r²SCAN band edges of a bulk crystal in our DFT code, 4 runs (2 to 8 atoms): 5 to 19 s each on 16 vCPUs (AMD EPYC).", "HSE06 band edges of a bulk crystal in our DFT code, 2 runs (2 to 8 atoms): 9 to 37 s each on 16 vCPUs (AMD EPYC)."]}